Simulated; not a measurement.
{"formula": "MoB", "space_group": "Cmcm", "property": "surface energy and work function", "of": {"face": "(1 1 1)", "termination": "B, with Mo at 0.18 Å beneath it as cut"}, "method": {"name": "r²SCAN on a slab", "program": "dft", "known_error": "In our r²SCAN tests, work functions were 0.2 eV too low on average and up to 0.7 (37 faces of 16 crystals), and five elements' mean surface energies within 21% of measurement; compounds' are untested."}, "notes": ["The surface stress is rough: in our test on one face of a metal, it went from 0.8 to 1.9 N/m with the mesh and the thickness.", "The cut breaks 36.2 Mo–Mo (2.84 to 3.15 Å), 31.0 Mo–B (2.32 to 2.34 Å) and 5.2 B–B (1.85 Å) bonds per nm², for the two new faces together.", "The slab is bare and stoichiometric. A learned potential (PET-OMat) chose its cut and starting positions, from which r²SCAN relaxed it. A reconstruction may have been missed, and no other thickness was tried.", "The remaining notes are on the crystal's structure and ground state.", "A real form can lie above another if it is made at high pressure or temperature. DFT can also misrank two forms, as r²SCAN puts rutile above anatase, and hcp Co above bcc."], "structure": {"cell": {"a": 3.147, "b": 8.493, "c": 3.083}, "sites": [["Mo", "4c", 0, 0.1444, 0.25], ["B", "4c", 0, 0.4402, 0.25]], "relaxed_in": "r²SCAN", "starting_structure": "a calculated one from the Materials Project", "slab": {"atoms": 28, "thickness_A": 14.9, "surface_cell": {"a": 4.41, "b": 4.53, "gamma": 104.4}}}, "values": {"surface_energy_J_per_m2": 2.63, "work_function_eV": 4.74, "tensile_surface_stress_averaged_over_directions_N_per_m": 4.3, "outer_atoms_move_out_from_slab_middle_A": {"B": -0.06}}, "ground_state": {"method": "r²SCAN", "program": "dft", "energy_above_hull_meV_per_atom": 12, "magnetic_order": "none"}, "notes_on_the_results": {"notes": ["The remaining notes are on the crystal's structure and ground state.", "The crystal lies 12 meV per atom above another structure of this formula, a measured one (COD 9008953) in space group I4_1/amd."]}, "run_times": {"this_property": ["The learned potential PET-OMat, first guess at the structure, which DFT may not use (4 atoms): 8 s on 4 vCPUs (Intel Xeon).", "The learned potential PET-OMat, screening and relaxations of candidate slabs, 3 runs (at most 112 atoms): from 29 s (1 face) to 77 s (12 faces) on 16 vCPUs (AMD EPYC), summing to 2.3 min.", "r²SCAN relaxation in a fixed cell, 4 runs (cell with vacuum): from 13 s (16 atoms, 144 k-points, 5 steps) to 29 s (28 atoms, 72 k-points, 7 steps) on 16 vCPUs (AMD EPYC), summing to 72 s.", "r²SCAN single point, 4 runs (cell with vacuum): from 14 s (16 atoms, 324 k-points) to 31 s (28 atoms, 156 k-points) on 16 vCPUs (AMD EPYC), summing to 82 s.", "r²SCAN single point, 3 runs (4 atoms): from 16 s (7,128 k-points) to 28 s (4,836 k-points) on 4 vCPUs (AMD EPYC), summing to 63 s.", "Together these used 82 vCPU-minutes.", "These runs were for 4 cuts of its faces together."]}}